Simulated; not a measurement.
{"formula": "CuZn2AlSe4", "space_group": "I-42m", "property": "vacancy", "of": {"defect": "Se vacancy", "charge": 0}, "method": {"name": "r²SCAN supercell, relaxed in a fixed cell", "program": "dft", "known_error": "In 25 pure metals the vacancy's energy was 0.3 eV from the measured one on average and up to 1.1 eV off, and five vacancies other than O's in compounds with a gap were 0.2 to 1.1 eV too low; no alloy or metallic compound was checked, and of magnetic compounds only two oxides, whose O vacancies were 0.3 and 0.9 eV too high."}, "notes": ["It is in a supercell of 64 atoms that repeats every 11.3 Å.", "In the compound the chemical potential of Se is at most its element's, and wherever it is lower, the vacancy costs less by as much.", "Only the neutral defect was calculated, though in a crystal with a gap a charged one may cost less.", "The remaining notes are on the crystal's structure and ground state.", "r²SCAN puts Cu's and Ag's filled d levels too high, so such a compound's gap is typically 0.6 to 1.1 eV too narrow, and can close."], "values": {"formation_energy_with_its_atom_put_in_its_element_eV": 3.71, "the_same_with_no_atom_moved_eV": 4.58, "element_as": "trigonal Se (space group P3_121)", "change_of_net_moment_muB": 0.0}, "structure": {"cell": {"a": 5.633, "c": 11.182}, "sites": [["Cu", "2a", 0, 0, 0], ["Zn", "4d", 0, 0.5, 0.25], ["Al", "2b", 0, 0, 0.5], ["Se", "8i", 0.2485, 0.2485, 0.3781]], "relaxed_in": "r²SCAN", "starting_structure": "a calculated one, made by putting other elements into a structure from the Materials Project or the Crystallography Open Database and relaxing it with the learned potential PET-OMat"}, "ground_state": {"method": "r²SCAN", "program": "dft", "energy_above_hull_meV_per_atom": 0, "magnetic_order": "none"}, "notes_on_the_results": {"notes": ["Relaxing moves the nearest atoms: 1 Al by 0.24 Å inwards; 1 Cu by 1.43 Å inwards; 2 Zn by 0.32 Å inwards. The distances that shorten by 0.4 Å or more, to under 3.6 Å, are 1 Al–Cu from 3.98 to 2.56 Å, 2 Cu–Zn from 3.97 to 2.66 Å, 1 Zn–Zn from 3.98 to 3.50 Å and 2 Al–Zn from 3.97 to 3.56 Å.", "The crystal's gap in r²SCAN is 1.47 eV, and the vacancy leaves no level deep in it, and no free electrons or holes. Its empty levels lie down to about 0.2 eV under the conduction band, and its filled levels lie in the valence band or near it, so any electrons that it frees lie that low, which doesn't rule out a deep donor.", "A learned potential (PET-OMat) gave DFT its first guess. It also pushed the atoms around this vacancy to look for other minima, and the lowest that it reached in that way led DFT to the form that counts. Such a search can miss a still lower one. Also relaxed: the same site from its first guess, 0.18 eV higher (its largest move is Zn's 0.60 Å and its shortest new contact is Zn–Zn at 2.91 Å)."]}, "run_times": {"this_property": ["The learned potential PET-OMat, relaxations of a supercell with a vacancy (63 atoms, 1 defect position): 39 s on 16 vCPUs (AMD EPYC).", "r²SCAN relaxation in a fixed cell, 4 runs (9 k-points): from 43 s (63 atoms, 4 steps) to 67 s (63 atoms, 6 steps) on 16 vCPUs (AMD EPYC), summing to 3.8 min.", "r²SCAN single point, 8 runs (63 atoms): from 26 s (9 k-points) to 62 s (9 k-points, spin-polarised) on 16 vCPUs (AMD EPYC), summing to 6.8 min.", "r²SCAN single point, 2 runs (8 atoms): 4 s (72 k-points) and 12 s (128 k-points) on 4 vCPUs (Intel Xeon).", "Together these used 3.0 vCPU-hours.", "Its runs, timed or not, include those on the perfect crystal, but not any shared ones behind its element's energy."]}}